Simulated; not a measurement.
{"material": "amorphous Al₆₆Hf₂₄Y₁₀ oxide", "family": "amorphous high-κ oxides", "design": {"base": "Al", "second": "Hf", "second_percent": 24, "third": "Y", "third_percent": 10, "fourth": null, "fourth_percent": 0, "nitrogen": 0}, "nominal_atomic_percent": {"Al": 25.19, "Hf": 9.16, "O": 61.83, "Y": 3.82}, "method": "One cell of this glass, which learned potentials quenched from the melt and DFT then relaxed. One cell's values scatter about the glass's. Springs kept the hot anions from pairing. So fast a quench leaves more disorder than a real glass has, and the composition may really crystallise or unmix. VASP then calculated the cells in r²SCAN+rVV10 at one k-point, without spin. A cell counts as relaxed if no force is over 0.15 eV/Å. A learned potential proposes how the ions follow a strain or a field, and directions in which it slides are pinned. That can leave one cell's modulus a fifth too high. The moduli are Voigt's averages, an upper bound. Neighbours are counted within 1.32 times the cation's usual distance to its three nearest anions, and their means are over the cations. The mean bond length averages each kind of bond's median. The formation energy is from the elements' crystals and molecules, whose runs had their own cutoff and k-meshes, with no correction. The electrons' responses are plain r²SCAN's. The spectrum is of independent electrons on a finer mesh, with the empty bands raised by HSE06's shift. Tauc's line is fitted where α is 30,000 to 200,000 per cm, and no gap is given where it ends well below the cells' lowest transitions. The index is at 633 nm, from ε∞ in a finite field, with that spectrum's dispersion.", "check_against_measurements": {"summary": "Against measurements on dense films and bulk glasses of oxides and oxynitrides, this method's mean error, and its root-mean-square error in a change, were: density 1% low and 5% (45 cases); Young's modulus 18% low and 21% (29 cases); index 1% high and 3% (34 cases); dielectric constant κ 3% low and 37% (76 cases); Tauc gap 13% low and 23% (31 cases, and 1 with no value). Over amorphous materials of all sorts, they were 1% high and 2% for 50 bond lengths, and 1% high and 13% for 53 coordination numbers. No formation energy or thermal conductivity was compared.", "properties": {"density": {"bar": "met", "least_change_taken_as_resolved": "12%"}, "Young's modulus": {"bar": "missed, with an error in a change of 21% (23% among films), against a bar of 11% and 64% for predicting no change", "least_change_taken_as_resolved": "26%"}, "refractive index": {"bar": "missed, with an error in a change of 4.1% among films, against a bar of 3.5% and 19% for predicting no change", "least_change_taken_as_resolved": "7%"}, "dielectric constant κ": {"bar": "missed, with an error in a change of 37% (45% among films), against a bar of 15% and 90% for predicting no change", "least_change_taken_as_resolved": "57%"}, "Tauc gap": {"bar": "missed, with an error in a change of 23%, against a bar of 9% and 39% for predicting no change", "least_change_taken_as_resolved": "26%"}, "mean bond length": {"bar": "missed, with an error in a change of 2.7% among films, against a bar of 2% and 22% for predicting no change", "least_change_taken_as_resolved": "4%"}, "mean coordination number": {"bar": "missed, with an error in a change of 13% (15% among films), against a bar of 10% and 69% for predicting no change", "least_change_taken_as_resolved": "17%"}}}, "atoms_in_the_cell": {"Al": 26, "Hf": 9, "O": 63, "Y": 4}, "density_g_per_cm3": 5.176, "youngs_modulus_gpa": 144.247, "mean_coordination": 5.179, "mean_bond_length_angstrom": 1.96, "formation_energy_ev_per_atom": -3.419, "bulk_modulus_gpa": 118.042, "shear_modulus_gpa": 55.636, "failures": [], "structure_from_the_learned_potential": {"cubic_cell_side_angstrom": 10.553, "positions_angstrom": {"Al": [[3.047, 4.418, 3.0], [7.659, 6.662, 8.389], [9.243, 0.942, 8.434], [8.28, 1.766, 3.365], [1.069, 10.432, 2.667], [4.787, 6.746, 9.494], [2.189, 9.736, 0.51], [9.332, 2.586, 5.566], [4.447, 6.548, 1.465], [6.765, 10.368, 1.317], [8.214, 2.601, 0.713], [5.508, 2.896, 3.474], [9.95, 8.868, 8.251], [2.642, 8.245, 8.155], [3.737, 2.313, 0.523], [7.721, 10.364, 6.058], [5.781, 5.76, 4.339], [8.611, 3.584, 8.468], [5.676, 3.737, 6.949], [2.958, 5.448, 7.082], [5.557, 8.11, 6.659], [0.959, 0.37, 6.521], [1.026, 2.447, 4.148], [4.767, 9.491, 9.581], [8.159, 5.762, 5.861], [5.956, 4.325, 10.072]], "Hf": [[2.876, 8.223, 4.778], [1.667, 2.697, 7.887], [6.234, 1.423, 8.738], [10.122, 8.655, 4.905], [4.432, 0.495, 6.194], [0.88, 3.501, 0.414], [0.922, 6.73, 1.861], [0.621, 5.517, 4.982], [3.922, 0.499, 2.88]], "O": [[2.376, 2.679, 9.726], [7.318, 4.106, 0.634], [1.926, 1.193, 3.421], [0.755, 0.212, 0.977], [5.348, 8.162, 8.466], [9.56, 10.057, 9.441], [2.946, 6.111, 2.38], [0.512, 1.997, 5.793], [8.7, 5.271, 7.872], [6.053, 9.702, 6.002], [7.935, 1.138, 1.714], [9.795, 6.829, 5.822], [1.017, 7.403, 3.937], [5.707, 1.99, 6.81], [5.117, 2.696, 10.011], [9.05, 7.54, 8.999], [6.737, 3.611, 8.433], [3.934, 9.877, 4.546], [6.102, 10.49, 10.293], [7.625, 8.914, 1.64], [8.971, 2.41, 7.26], [3.236, 6.557, 8.457], [9.51, 6.909, 1.548], [5.021, 7.266, 5.086], [7.158, 7.161, 6.793], [2.603, 1.176, 6.806], [7.686, 0.266, 7.771], [8.119, 1.242, 5.048], [8.312, 2.034, 9.621], [1.127, 8.214, 0.553], [4.747, 0.208, 8.259], [5.696, 10.199, 2.657], [6.376, 5.958, 9.297], [1.017, 5.438, 0.218], [0.125, 5.183, 3.067], [6.457, 4.782, 5.798], [9.882, 2.375, 3.696], [9.69, 3.294, 1.287], [2.486, 6.358, 5.66], [0.917, 7.997, 8.032], [8.211, 9.124, 4.856], [1.327, 4.69, 7.191], [9.872, 9.844, 6.711], [0.498, 1.088, 8.148], [10.168, 9.622, 3.115], [3.993, 4.103, 7.25], [7.233, 3.186, 3.307], [4.575, 7.914, 0.318], [10.444, 3.648, 9.123], [2.523, 9.362, 2.478], [5.697, 6.579, 2.649], [1.95, 3.923, 4.326], [4.793, 2.243, 2.025], [4.561, 5.322, 0.176], [2.943, 9.34, 9.475], [2.548, 3.394, 1.621], [4.705, 1.693, 4.484], [4.667, 4.43, 3.748], [1.375, 9.574, 5.375], [9.377, 4.383, 5.385], [7.601, 6.239, 4.172], [3.544, 8.715, 6.704], [3.422, 0.547, 0.797]], "Y": [[9.596, 9.102, 0.847], [6.638, 8.402, 3.545], [8.527, 5.132, 2.434], [0.167, 5.955, 8.761]]}}, "structure_relaxed_by_dft": {"cubic_cell_side_angstrom": 10.561, "positions_angstrom": {"Al": [[3.052, 4.422, 3.008], [7.667, 6.662, 8.394], [9.25, 0.94, 8.442], [8.294, 1.764, 3.367], [1.068, 10.448, 2.664], [4.785, 6.749, 9.498], [2.197, 9.752, 0.507], [9.338, 2.588, 5.574], [4.442, 6.562, 1.469], [6.776, 10.372, 1.313], [8.215, 2.603, 0.711], [5.51, 2.897, 3.488], [9.952, 8.869, 8.251], [2.641, 8.258, 8.154], [3.731, 2.325, 0.52], [7.73, 10.365, 6.059], [5.787, 5.764, 4.345], [8.617, 3.58, 8.474], [5.688, 3.734, 6.947], [2.963, 5.451, 7.082], [5.572, 8.107, 6.667], [0.965, 0.372, 6.53], [1.032, 2.45, 4.158], [4.771, 9.497, 9.586], [8.168, 5.765, 5.859], [5.96, 4.331, 10.071]], "Hf": [[2.876, 8.231, 4.781], [1.659, 2.696, 7.89], [6.239, 1.423, 8.744], [10.13, 8.664, 4.907], [4.432, 0.478, 6.201], [0.881, 3.49, 0.413], [0.922, 6.733, 1.856], [0.62, 5.525, 4.985], [3.923, 0.505, 2.877]], "O": [[2.382, 2.683, 9.732], [7.333, 4.119, 0.618], [1.932, 1.193, 3.434], [0.76, 0.222, 0.973], [5.341, 8.163, 8.465], [9.554, 10.056, 9.443], [2.945, 6.117, 2.395], [0.516, 2.003, 5.806], [8.707, 5.268, 7.883], [6.062, 9.699, 6.011], [7.939, 1.142, 1.713], [9.794, 6.835, 5.817], [1.022, 7.413, 3.939], [5.697, 1.986, 6.821], [5.126, 2.701, 10.027], [9.061, 7.537, 9.003], [6.745, 3.606, 8.431], [3.962, 9.862, 4.534], [6.114, 10.493, 10.292], [7.631, 8.918, 1.654], [8.989, 2.405, 7.269], [3.238, 6.566, 8.456], [9.516, 6.918, 1.544], [5.016, 7.256, 5.118], [7.17, 7.159, 6.798], [2.607, 1.18, 6.813], [7.692, 0.271, 7.769], [8.13, 1.239, 5.051], [8.318, 2.035, 9.627], [1.136, 8.227, 0.559], [4.75, 0.2, 8.261], [5.705, 10.223, 2.649], [6.371, 5.958, 9.289], [1.008, 5.435, 0.223], [0.127, 5.19, 3.066], [6.474, 4.782, 5.799], [9.894, 2.376, 3.711], [9.696, 3.289, 1.288], [2.476, 6.371, 5.675], [0.916, 8.004, 8.032], [8.216, 9.122, 4.861], [1.334, 4.689, 7.193], [9.87, 9.849, 6.711], [0.5, 1.073, 8.16], [10.181, 9.63, 3.118], [4.011, 4.117, 7.256], [7.235, 3.178, 3.305], [4.575, 7.924, 0.315], [10.457, 3.64, 9.125], [2.526, 9.381, 2.477], [5.682, 6.6, 2.664], [1.949, 3.934, 4.331], [4.768, 2.266, 2.039], [4.567, 5.333, 0.181], [2.945, 9.346, 9.481], [2.54, 3.406, 1.624], [4.708, 1.686, 4.491], [4.672, 4.434, 3.76], [1.376, 9.583, 5.391], [9.392, 4.386, 5.397], [7.607, 6.239, 4.167], [3.537, 8.742, 6.704], [3.429, 0.555, 0.793]], "Y": [[9.602, 9.103, 0.847], [6.617, 8.425, 3.561], [8.537, 5.139, 2.423], [0.172, 5.955, 8.773]]}}, "run_times": ["melt and quench on the learned potential PET-MAD-S 1.6 (with VASP's single points, to correct its pressure), 6 runs (97 to 102 atoms): 5,085 to 11,370 s each on 4 vCPUs (AMD EPYC).", "r²SCAN+rVV10 relaxation in VASP, 6 runs (97 to 102 atoms): 248 to 479 s each on 16 vCPUs (AMD EPYC, Intel Xeon).", "r²SCAN response to a field in VASP, 4 runs (97 to 102 atoms): 673 to 2,495 s each on 16 vCPUs (AMD EPYC, Intel Xeon).", "r²SCAN+rVV10 force constants in VASP, 4 runs (97 to 102 atoms): 524 to 740 s each on 16 vCPUs (AMD EPYC, Intel Xeon).", "r²SCAN+rVV10 elastic constants in VASP, 6 runs (97 to 102 atoms): 664 to 1,415 s each on 16 vCPUs (AMD EPYC, Intel Xeon).", "HSE06 levels in VASP, 4 runs (97 to 102 atoms): 156 to 208 s each on 16 vCPUs (AMD EPYC, Intel Xeon).", "r²SCAN optical spectrum in VASP, 4 runs (97 to 102 atoms): 366 to 591 s each on 16 vCPUs (AMD EPYC, Intel Xeon)."]}